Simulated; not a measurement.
{"formula": "ZnSnSbAs", "space_group": "I2_12_12_1", "property": "relaxed structure and formation energy", "method": {"name": "r²SCAN+rVV10", "program": "dft", "known_error": "On compounds with a large volume per atom in our tests, it missed measured formation enthalpies by 0.06 eV per atom and volumes by 1.7% on average. Its competing phases and elements may have used one too. Put on one zero, their energies agreed within 0.13 meV per atom in nine of ten, but about one magnetic run in fifty ended in another state."}, "notes": ["A learned potential took the relaxation's first steps, and DFT finished it. No distortion of lower symmetry was looked for, except any that an order of spins or orbitals brings, so the crystal may be unstable against one.", "The values with spin–orbit coupling rest on a further run, with no atom moved. All the others leave it out.", "The hull is built from a list of measured and predicted phases of these elements, in the same method. Most of those were relaxed by a learned potential and then loosely by DFT, which in a few left the potential's cell as it was.", "Our list of phases has no other structure of this formula, so none was compared."], "caution": "Some of these results are doubtful; see the notes after them.", "structure": {"cell": {"a": 6.065, "b": 6.054, "c": 12.178}, "sites": [["Zn", "4c", 0, 0.25, 0.1375], ["Sn", "4c", 0, 0.25, 0.6307], ["Sb", "4b", 0.25, 0.4672, 0], ["As", "4a", 0.2314, 0, 0.25]], "relaxed_in": "r²SCAN+rVV10", "before_relaxation": {"source": "a calculated one from the Open Quantum Materials Database", "space_group": "I2_12_12_1", "cell": {"a": 6.154, "b": 6.155, "c": 12.36}, "sites": [["Zn", "4c", 0, 0.25, 0.1367], ["Sn", "4c", 0, 0.25, 0.6313], ["Sb", "4b", 0.25, 0.4674, 0], ["As", "4a", 0.2297, 0, 0.25]]}}, "values": {"formation_energy_eV_per_atom": -0.139, "energy_above_hull_meV_per_atom": 27, "cohesive_energy_eV_per_atom": 2.89, "band_gap_eV": 0.0, "states_at_fermi_level_per_eV_per_atom": 0.002, "unenhanced_sommerfeld_coefficient_mJ_per_K2_per_mol_of_atoms": 0.005, "density_g_per_cm3": 5.66, "volume_Å3_per_atom": 27.95, "magnetic_order": "none", "formation_energy_with_spin_orbit_eV_per_atom": -0.138, "band_gap_with_spin_orbit_eV": 0.0, "states_at_fermi_level_with_spin_orbit_per_eV_per_atom": 0.002, "dimensions_of_bonding": 3, "is_polar": false, "nearest_neighbours_Å": {"Zn–As": 2.48, "Zn–Sb": 2.61, "Sn–As": 2.66}, "neighbours": {"Zn": "2 As at 2.48 Å and 2 Sb at 2.61 Å [ZnAs₂Sb₂ tetrahedron, angles 100 to 113°]", "Sn": "2 As at 2.66 Å and 2 Sb at 2.79 Å [SnAs₂Sb₂ tetrahedron, angles 107 to 114°]", "Sb": "2 Zn at 2.61 Å and 2 Sn at 2.79 Å", "As": "2 Zn at 2.48 Å and 2 Sn at 2.66 Å [AsZn₂Sn₂ tetrahedron, angles 104 to 113°]"}, "lowest_mixture_of_other_formulas": [{"formula": "ZnSnAs2", "space_group": "I-42d", "share_of_atoms": 0.5, "formation_energy_eV_per_atom": -0.249, "structure_is_from": "the Materials Project"}, {"formula": "ZnSnSb2", "space_group": "I-42d", "share_of_atoms": 0.5, "formation_energy_eV_per_atom": -0.083, "structure_is_from": "the Materials Project"}], "energy_above_that_mixture_meV_per_atom": 27}, "notes_on_the_results": {"notes": ["The states at the Fermi level are averaged over about 0.1 eV. The mesh of k-points doesn't resolve so few, so they and the Sommerfeld coefficient are only rough.", "The formation energy is relative to hcp Zn, grey Sn, rhombohedral Sb and grey As.", "No moments survive from a start with parallel spins.", "Any gap is under 0.05 eV, as the valence and conduction bands touch or nearly do. They are at most 0.02 eV apart.", "With spin–orbit coupling any gap is at most 0.02 eV.", "Its bands, in r²SCAN+rVV10, touch or overlap only slightly, and that functional can close a real gap."]}, "run_times": {"relaxation_and_ground_state": ["The learned potential PET-MAD, first guess at the structure, which DFT may not use (8 atoms): 14 s on 4 vCPUs (AMD EPYC).", "r²SCAN+rVV10 single point, 3 runs (8 atoms): from 10 s (128 k-points, light settings) to 22 s (128 k-points, spin-polarised, light settings) on 4 vCPUs (AMD EPYC), summing to 48 s.", "r²SCAN+rVV10 single point (8 atoms, 432 k-points): 12 s on 16 vCPUs (AMD EPYC).", "r²SCAN+rVV10 relaxation (8 atoms, 200 k-points, 7 steps): 21 s on 16 vCPUs (AMD EPYC).", "r²SCAN+rVV10 single point with band energies, 2 runs (8 atoms, 200 k-points): 17 s (bands at 185 k-points) and 28 s (bands at 520 k-points) on 16 vCPUs (AMD EPYC).", "r²SCAN+rVV10 single point with band energies, 2 runs (8 atoms, 200 k-points): 18 s (bands at 4 k-points) and 18 s (bands at 7 k-points) on 4 vCPUs (AMD EPYC).", "r²SCAN+rVV10 single point with density of states (8 atoms, 75 k-points, 600-point k-mesh for the density of states): 15 s on 16 vCPUs (AMD EPYC).", "r²SCAN+rVV10+SOC single point with density of states (8 atoms, 75 k-points, 600-point k-mesh for the density of states): 75 s on 16 vCPUs (AMD EPYC).", "r²SCAN+rVV10+SOC single point with band energies (8 atoms, 75 k-points, bands at 11 k-points): 13 s on 16 vCPUs (AMD EPYC).", "Together these used 55 vCPU-minutes."]}}